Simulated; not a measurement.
{"material": "NbB on N-terminated diamond(001)", "family": "contacts to diamond", "design": {"semiconductor": "diamond", "face": "(001)", "contact": "NbB", "termination": "N"}, "name": "NbB on N-terminated diamond(001)", "semiconductor": "diamond", "semiconductor_face": "(001)", "contact": "NbB", "contact_structure": "relaxed from COD 1511254", "contact_space_group": "Cmcm", "spin": "none, so any magnetic order is left out", "terminating_element": "N", "segregated_element": null, "method": "Periodic cells of alternating semiconductor and contact, each with two interfaces and its own orientation of the contact, which takes the strain. The learned potential PET-MAD chose each cell's endings and arrangement. Our DFT code then relaxed all but the semiconductor's middle in r²SCAN (PAW, 480 eV). A barrier joins r²SCAN's Fermi level to the bulk's HSE06 band edges through the electrostatic potential in that middle, with spin–orbit coupling in the valence edge. It and the interface energy are means of the cell's two interfaces. The interface energy is against the bulk semiconductor and the strained contact, whose strain energy is the learned potential's, at the chemical potentials given, which are in the middle of any range that is left free, and against the pure element for any added atoms. That with no reservoir has each cell at the potentials that favour it least, of those that the two crystals allow. A relaxation has settled once its forces are under 0.12 eV/Å and the next step promises under 0.03 eV, or once they are under 0.35 eV/Å and two steps have gained under 0.03 eV.", "check_against_measurements": {"summary": "This method failed its comparison with measurements on such contacts. Against published hole barriers of 38 contacts on bare or terminated diamond, it was 0.62 eV off (root mean square), and 0.31 eV too high on average. The difference between two contacts or terminations was 0.66 eV off, which ties with the 0.67 eV of predicting none. Compounds and interface energies are unchecked. That comparison came before terminated faces were made to keep their order, and a rerun of most of those cases was no better. The calculated gap is 5.30 eV, against a measured 5.47 (as quoted by Baumann and Nemanich, Journal of Applied Physics 83, 2072, 1998). So these values are this method's, and aren't known to be a real contact's.", "properties": {}}, "notes": ["every interface is clean and at 0 K; the search lets the outer 3 to 4 Å of each crystal mix, which for a reactive metal can take up most or all of the contact, as that may be only 11 Å thick", "the search is short and can miss the lowest arrangement, and the barriers have no image lowering or band bending", "the k-mesh is shifted to leave out the zone's centre, so states at a band's very edge aren't sampled; a negative barrier means that the Fermi level lies in the band, and its size is rough", "VASP supplied the band edges' small steps from the k-mesh to the true extrema, and the spin–orbit shift", "each face has one terminating atom for each of its outer atoms, and the search favoured arrangements that keep that layer on it under the contact"], "electron_barrier_eV": 3.53, "hole_barrier_eV": 1.77, "hse06_band_gap_eV": 5.3, "interface_energy_J_per_m2": 3.04, "interface_energy_with_no_reservoir_J_per_m2": 3.62, "values_are": "means over the cells", "cells_without_a_result": 0, "barrier_standard_error_eV": 0.12, "barrier_standard_error_is": "from these cells' scatter", "chemical_potentials_against_the_elements_eV": {"C": 0.0, "Nb": -0.85, "B": -0.85}, "cells": [{"contact_face": "(010)", "contact_strains_percent": [0.6, -3.5], "area_angstrom2": 50.7, "formula": "C152B30N16Nb30", "electron_barrier_eV": 3.29, "hole_barrier_eV": 2.0, "interface_energy_J_per_m2": 3.47, "k_mesh": [4, 4, 1], "largest_force_eV_per_angstrom": 0.329, "relaxation_settled": true, "thickest_mixed_layer_angstrom": 0.0, "contact_atoms": 60, "contact_atoms_over_3.6_angstrom_from_the_semiconductors": 48, "structure_from_the_learned_potential": {"lattice_angstrom": [[5.035, 5.035, 0.0], [-5.035, 5.035, 0.0], [2.848, -1.604, 32.891]], "species": ["Nb", "Nb", "Nb", "Nb", "Nb", "B", "B", "B", "B", "B", "B", "B", "B", "B", "B", "Nb", "Nb", "Nb", "Nb", "Nb", "N", "N", "N", "N", "N", "N", "N", "N", "C", "C", "C", "C", "C", "C", "C", "C", "C", "C", "C", "C", "C", "C", "C", "C", "C", "C", "C", "C", "C", "C", "C", "C", "C", "C", "C", "C", "C", "C", "C", "C", "C", "C", "C", "C", "C", "C", "C", "C", "C", "C", "C", "C", "C", "C", "C", "C", "C", "C", "C", "C", "C", "C", "C", "C", "C", "C", "C", "C", "C", "C", "C", "C", "C", "C", "C", "C", "C", "C", "C", "C", "C", "C", "C", "C", "C", "C", "C", "C", "C", "C", "C", "C", "C", "C", "C", "C", "C", "C", "C", "C", "C", "C", "C", "C", "C", "C", "C", "C", "C", "C", "C", "C", "C", "C", "C", "C", "C", "C", "C", "C", "C", "C", "C", "C", "C", "C", "C", "C", "C", "C", "C", "C", "C", "C", "C", "C", "C", "C", "C", "C", "C", "C", "C", "C", "C", "C", "C", "C", "C", "C", "C", "C", "C", "C", "C", "C", "C", "C", "C", "C", "N", "N", "N", "N", "N", "N", "N", "N", "Nb", "Nb", "Nb", "Nb", "Nb", "B", "B", "B", "B", "B", "B", "B", "B", "B", "B", "Nb", "Nb", "Nb", "Nb", "Nb", "Nb", "Nb", "Nb", "Nb", "Nb", "B", "B", "B", "B", "B", "B", "B", "B", "B", "B", "Nb", "Nb", "Nb", "Nb", "Nb"], "cartesian_positions_angstrom": [[-1.117, 1.96, -12.433], [-0.117, 4.974, -12.428], [0.884, 7.966, -12.427], [2.906, 3.951, -12.414], [-3.141, 5.992, -12.411], [-2.138, 3.97, -11.639], [1.898, 5.968, -11.628], [4.922, 4.97, -11.63], [-1.103, 6.977, -11.605], [0.868, 2.962, -11.59], [2.416, 7.484, -10.734], [1.418, 4.449, -10.718], [-0.614, 8.501, -10.706], [-1.661, 5.489, -10.715], [0.387, 1.44, -10.691], [-3.672, 4.371, -9.796], [3.466, 5.547, -9.799], [2.425, 2.467, -9.736], [-0.702, 3.574, -9.71], [0.465, 6.332, -9.636], [1.191, 7.612, -8.047], [-1.264, 2.443, -8.033], [-1.147, 5.008, -7.983], [-1.338, 7.576, -7.949], [1.237, 5.067, -7.94], [1.29, 2.511, -7.939], [-3.757, 5.066, -7.906], [3.789, 4.999, -7.896], [2.498, 7.549, -7.196], [-0.042, 7.588, -7.16], [-2.476, 5.055, -7.143], [0.014, 2.484, -7.158], [2.499, 5.028, -7.12], [0.029, 5.03, -7.096], [-5.028, 5.041, -7.09], [2.508, 2.517, -7.085], [-2.505, 3.773, -6.265], [2.504, 6.3, -6.245], [-0.003, 6.311, -6.229], [0.008, 3.762, -6.226], [-0.007, 8.815, -6.219], [0.002, 1.258, -6.215], [-2.499, 6.292, -6.204], [2.504, 3.777, -6.197], [-3.773, 3.767, -5.35], [-1.256, 3.769, -5.353], [1.252, 6.302, -5.347], [-3.773, 6.287, -5.332], [-1.264, 1.272, -5.342], [-1.248, 6.3, -5.33], [3.775, 3.78, -5.326], [1.252, 3.766, -5.327], [1.262, 7.551, -4.45], [-1.259, 5.034, -4.452], [1.257, 5.034, -4.449], [-3.774, 5.032, -4.452], [-1.267, 2.523, -4.448], [3.774, 5.038, -4.45], [1.264, 2.513, -4.441], [-1.257, 7.555, -4.442], [0.0, 0.0, -3.561], [0.0, 2.518, -3.561], [-2.518, 2.518, -3.561], [-2.518, 5.036, -3.561], [2.518, 2.518, -3.561], [2.518, 5.036, -3.561], [0.0, 5.036, -3.561], [0.0, 7.553, -3.561], [0.0, 1.259, -2.67], [0.0, 3.777, -2.67], [-2.518, 3.777, -2.67], [-2.518, 6.294, -2.67], [2.518, 3.777, -2.67], [2.518, 6.294, -2.67], [0.0, 6.294, -2.67], [0.0, 8.812, -2.67], [-3.777, 3.777, -1.78], [1.259, 1.259, -1.78], [-1.259, 1.259, -1.78], [-1.259, 3.777, -1.78], [-1.259, 6.294, -1.78], [3.777, 3.777, -1.78], [1.259, 3.777, -1.78], [1.259, 6.294, -1.78], [-3.777, 5.036, -0.89], [1.259, 2.518, -0.89], [-1.259, 2.518, -0.89], [-1.259, 5.036, -0.89], [-1.259, 7.553, -0.89], [3.777, 5.036, -0.89], [1.259, 5.036, -0.89], [1.259, 7.553, -0.89], [-2.518, 2.518, 0.0], [-2.518, 5.036, 0.0], [0.0, 0.0, 0.0], [0.0, 2.518, 0.0], [0.0, 5.036, 0.0], [0.0, 7.553, 0.0], [2.518, 2.518, 0.0], [2.518, 5.036, 0.0], [-2.518, 3.777, 0.89], [-2.518, 6.294, 0.89], [0.0, 1.259, 0.89], [0.0, 3.777, 0.89], [0.0, 6.294, 0.89], [0.0, 8.812, 0.89], [2.518, 3.777, 0.89], [2.518, 6.294, 0.89], [-1.259, 1.259, 1.78], [-1.259, 3.777, 1.78], [-3.777, 3.777, 1.78], [1.259, 1.259, 1.78], [1.259, 3.777, 1.78], [1.259, 6.294, 1.78], [-1.259, 6.294, 1.78], [3.777, 3.777, 1.78], [-1.259, 2.518, 2.67], [-1.259, 5.036, 2.67], [-3.777, 5.036, 2.67], [1.259, 2.518, 2.67], [1.259, 5.036, 2.67], [1.259, 7.553, 2.67], [-1.259, 7.553, 2.67], [3.777, 5.036, 2.67], [0.0, 0.0, 3.561], [0.0, 2.518, 3.561], [-2.518, 2.518, 3.561], [-2.518, 5.036, 3.561], [2.518, 2.518, 3.561], [2.518, 5.036, 3.561], [0.0, 5.036, 3.561], [0.0, 7.553, 3.561], [-0.005, 1.26, 4.45], [-2.526, 3.777, 4.454], [-0.006, 6.296, 4.451], [-2.524, 6.294, 4.451], [-0.006, 3.775, 4.452], [-0.004, 8.812, 4.448], [2.517, 3.776, 4.448], [2.515, 6.294, 4.45], [1.253, 1.268, 5.342], [3.775, 6.296, 5.339], [-1.268, 3.774, 5.339], [-3.786, 3.776, 5.345], [1.257, 3.773, 5.337], [-1.266, 6.299, 5.342], [1.252, 6.292, 5.344], [-1.258, 8.806, 5.34], [3.778, 5.035, 6.224], [1.256, 5.03, 6.231], [-1.265, 2.516, 6.223], [1.251, 7.549, 6.239], [-3.774, 5.044, 6.226], [-1.258, 7.549, 6.246], [1.254, 2.525, 6.236], [-1.263, 5.039, 6.227], [0.007, 0.006, 7.108], [2.511, 7.556, 7.116], [2.522, 5.03, 7.112], [-0.015, 2.518, 7.117], [-2.513, 5.04, 7.12], [-0.007, 7.551, 7.142], [2.522, 2.516, 7.135], [-0.013, 5.034, 7.126], [0.001, 1.268, 7.987], [2.515, 6.283, 7.992], [-2.516, 3.779, 8.002], [0.003, 8.823, 7.997], [-0.014, 3.775, 8.002], [2.53, 3.785, 8.005], [-2.513, 6.299, 8.028], [-0.003, 6.28, 8.038], [1.263, 8.806, 8.868], [-1.26, 1.266, 8.868], [1.253, 3.759, 8.88], [1.252, 1.287, 8.909], [1.275, 6.257, 8.92], [3.808, 3.808, 8.936], [-1.29, 3.761, 8.938], [-1.265, 6.306, 8.98], [-3.812, 5.029, 9.671], [1.299, 7.538, 9.683], [-1.266, 2.48, 9.721], [1.284, 2.551, 9.724], [3.8, 5.106, 9.728], [1.233, 4.939, 9.764], [-1.339, 5.031, 9.815], [-1.193, 7.612, 9.827], [2.58, 3.29, 11.422], [-0.172, 4.461, 11.482], [-1.287, 1.329, 11.522], [-3.222, 5.328, 11.574], [0.616, 7.425, 11.576], [-2.31, 3.363, 12.471], [-0.285, 9.395, 12.483], [1.735, 5.41, 12.496], [0.698, 2.334, 12.499], [-1.3, 6.372, 12.518], [2.232, 6.899, 13.378], [0.209, 0.83, 13.386], [-0.838, 7.904, 13.413], [-1.778, 4.861, 13.423], [1.22, 3.869, 13.445], [-3.819, 3.861, 14.192], [-0.792, 2.864, 14.193], [3.226, 4.866, 14.198], [0.217, 5.884, 14.204], [-2.818, 6.889, 14.204], [-1.804, 4.876, 16.054], [-0.796, 7.896, 16.054], [1.218, 3.868, 16.054], [0.208, 0.847, 16.048], [2.23, 6.888, 16.049], [-2.812, 6.89, 16.83], [3.232, 4.876, 16.829], [0.212, 5.883, 16.83], [-0.796, 2.861, 16.828], [-3.816, 3.868, 16.829], [-3.315, 5.379, 17.839], [2.728, 3.365, 17.841], [-0.293, 4.372, 17.842], [-1.299, 1.351, 17.84], [0.717, 7.392, 17.84], [0.712, 2.359, 18.619], [1.721, 5.378, 18.618], [-1.298, 6.39, 18.619], [-2.305, 3.364, 18.62], [-0.289, 9.406, 18.616]]}, "structure_relaxed_in_r2scan": {"lattice_angstrom": [[5.035, 5.035, 0.0], [-5.035, 5.035, 0.0], [2.816, -1.608, 32.909]], "species": ["Nb", "Nb", "Nb", "Nb", "Nb", "B", "B", "B", "B", "B", "B", "B", "B", "B", "B", "Nb", "Nb", "Nb", "Nb", "Nb", "N", "N", "N", "N", "N", "N", "N", "N", "C", "C", "C", "C", "C", "C", "C", "C", "C", "C", "C", "C", "C", "C", "C", "C", "C", "C", "C", "C", "C", "C", "C", "C", "C", "C", "C", "C", "C", "C", "C", "C", "C", "C", "C", "C", "C", "C", "C", "C", "C", "C", "C", "C", "C", "C", "C", "C", "C", "C", "C", "C", "C", "C", "C", "C", "C", "C", "C", "C", "C", "C", "C", "C", "C", "C", "C", "C", "C", "C", "C", "C", "C", "C", "C", "C", "C", "C", "C", "C", "C", "C", "C", "C", "C", "C", "C", "C", "C", "C", "C", "C", "C", "C", "C", "C", "C", "C", "C", "C", "C", "C", "C", "C", "C", "C", "C", "C", "C", "C", "C", "C", "C", "C", "C", "C", "C", "C", "C", "C", "C", "C", "C", "C", "C", "C", "C", "C", "C", "C", "C", "C", "C", "C", "C", "C", "C", "C", "C", "C", "C", "C", "C", "C", "C", "C", "C", "C", "C", "C", "C", "C", "N", "N", "N", "N", "N", "N", "N", "N", "Nb", "Nb", "Nb", "Nb", "Nb", "B", "B", "B", "B", "B", "B", "B", "B", "B", "B", "Nb", "Nb", "Nb", "Nb", "Nb", "Nb", "Nb", "Nb", "Nb", "Nb", "B", "B", "B", "B", "B", "B", "B", "B", "B", "B", "Nb", "Nb", "Nb", "Nb", "Nb"], "cartesian_positions_angstrom": [[-1.101, 1.947, -12.425], [-0.101, 4.956, -12.432], [0.904, 7.961, -12.436], [2.924, 3.939, -12.412], [-3.125, 5.98, -12.408], [-2.127, 3.958, -11.642], [1.917, 5.958, -11.654], [4.938, 4.956, -11.61], [-1.084, 6.964, -11.616], [0.892, 2.948, -11.597], [2.425, 7.476, -10.72], [1.421, 4.457, -10.717], [-0.597, 8.481, -10.696], [-1.624, 5.461, -10.715], [0.404, 1.431, -10.682], [-3.664, 4.33, -9.795], [3.462, 5.563, -9.802], [2.446, 2.443, -9.743], [-0.669, 3.54, -9.713], [0.491, 6.393, -9.684], [1.196, 7.611, -8.039], [-1.257, 2.449, -8.01], [-1.176, 4.998, -7.984], [-1.333, 7.556, -7.955], [1.232, 5.068, -7.953], [1.29, 2.52, -7.938], [-3.754, 5.076, -7.904], [3.79, 4.997, -7.892], [2.504, 7.552, -7.196], [-0.046, 7.582, -7.156], [-2.478, 5.045, -7.146], [0.016, 2.489, -7.151], [2.5, 5.031, -7.128], [0.014, 5.026, -7.112], [-5.024, 5.036, -7.108], [2.51, 2.521, -7.092], [-2.51, 3.77, -6.259], [2.506, 6.306, -6.249], [-0.004, 6.304, -6.234], [0.005, 3.761, -6.226], [-0.006, 8.814, -6.221], [0.007, 1.255, -6.22], [-2.5, 6.291, -6.219], [2.504, 3.782, -6.21], [-3.773, 3.768, -5.354], [-1.26, 3.763, -5.354], [1.256, 6.305, -5.35], [-3.766, 6.288, -5.341], [-1.261, 1.272, -5.352], [-1.254, 6.3, -5.339], [3.768, 3.784, -5.337], [1.255, 3.768, -5.336], [1.262, 7.554, -4.45], [-1.256, 5.032, -4.456], [1.254, 5.036, -4.452], [-3.775, 5.032, -4.453], [-1.263, 2.517, -4.447], [3.775, 5.042, -4.451], [1.262, 2.515, -4.444], [-1.26, 7.556, -4.446], [0.0, 0.0, -3.561], [0.0, 2.518, -3.561], [-2.518, 2.518, -3.561], [-2.518, 5.036, -3.561], [2.518, 2.518, -3.561], [2.518, 5.036, -3.561], [0.0, 5.036, -3.561], [0.0, 7.553, -3.561], [0.0, 1.259, -2.67], [0.0, 3.777, -2.67], [-2.518, 3.777, -2.67], [-2.518, 6.294, -2.67], [2.518, 3.777, -2.67], [2.518, 6.294, -2.67], [0.0, 6.294, -2.67], [0.0, 8.812, -2.67], [-3.777, 3.777, -1.78], [1.259, 1.259, -1.78], [-1.259, 1.259, -1.78], [-1.259, 3.777, -1.78], [-1.259, 6.294, -1.78], [3.777, 3.777, -1.78], [1.259, 3.777, -1.78], [1.259, 6.294, -1.78], [-3.777, 5.036, -0.89], [1.259, 2.518, -0.89], [-1.259, 2.518, -0.89], [-1.259, 5.036, -0.89], [-1.259, 7.553, -0.89], [3.777, 5.036, -0.89], [1.259, 5.036, -0.89], [1.259, 7.553, -0.89], [-2.518, 2.518, 0.0], [-2.518, 5.036, 0.0], [0.0, 0.0, 0.0], [0.0, 2.518, 0.0], [0.0, 5.036, 0.0], [0.0, 7.553, 0.0], [2.518, 2.518, 0.0], [2.518, 5.036, 0.0], [-2.518, 3.777, 0.89], [-2.518, 6.294, 0.89], [0.0, 1.259, 0.89], [0.0, 3.777, 0.89], [0.0, 6.294, 0.89], [0.0, 8.812, 0.89], [2.518, 3.777, 0.89], [2.518, 6.294, 0.89], [-1.259, 1.259, 1.78], [-1.259, 3.777, 1.78], [-3.777, 3.777, 1.78], [1.259, 1.259, 1.78], [1.259, 3.777, 1.78], [1.259, 6.294, 1.78], [-1.259, 6.294, 1.78], [3.777, 3.777, 1.78], [-1.259, 2.518, 2.67], [-1.259, 5.036, 2.67], [-3.777, 5.036, 2.67], [1.259, 2.518, 2.67], [1.259, 5.036, 2.67], [1.259, 7.553, 2.67], [-1.259, 7.553, 2.67], [3.777, 5.036, 2.67], [0.0, 0.0, 3.561], [0.0, 2.518, 3.561], [-2.518, 2.518, 3.561], [-2.518, 5.036, 3.561], [2.518, 2.518, 3.561], [2.518, 5.036, 3.561], [0.0, 5.036, 3.561], [0.0, 7.553, 3.561], [0.0, 1.259, 4.45], [-2.514, 3.776, 4.45], [0.006, 6.295, 4.452], [-2.51, 6.295, 4.454], [0.002, 3.775, 4.453], [0.008, 8.812, 4.447], [2.523, 3.777, 4.451], [2.521, 6.294, 4.45], [1.263, 1.263, 5.339], [3.779, 6.295, 5.339], [-1.259, 3.772, 5.34], [-3.772, 3.777, 5.344], [1.264, 3.775, 5.34], [-1.251, 6.293, 5.344], [1.262, 6.289, 5.348], [-1.248, 8.81, 5.337], [3.784, 5.034, 6.223], [1.258, 5.026, 6.236], [-1.262, 2.514, 6.226], [1.249, 7.551, 6.236], [-3.769, 5.042, 6.231], [-1.26, 7.552, 6.232], [1.268, 2.522, 6.233], [-1.257, 5.032, 6.228], [0.01, 0.003, 7.118], [2.511, 7.546, 7.118], [2.529, 5.036, 7.115], [-0.004, 2.516, 7.112], [-2.506, 5.034, 7.13], [-0.012, 7.546, 7.138], [2.53, 2.524, 7.139], [-0.01, 5.032, 7.134], [0.003, 1.266, 7.993], [2.515, 6.282, 7.998], [-2.52, 3.768, 8.005], [-0.005, 8.815, 8.005], [-0.014, 3.766, 8.006], [2.525, 3.791, 8.013], [-2.514, 6.3, 8.027], [-0.015, 6.284, 8.04], [1.256, 8.807, 8.887], [-1.257, 1.268, 8.879], [1.251, 3.765, 8.888], [1.25, 1.277, 8.912], [1.268, 6.264, 8.92], [3.799, 3.811, 8.938], [-1.285, 3.757, 8.933], [-1.27, 6.3, 8.976], [-3.822, 5.027, 9.682], [1.298, 7.539, 9.687], [-1.257, 2.485, 9.734], [1.282, 2.549, 9.73], [3.773, 5.101, 9.741], [1.228, 4.964, 9.751], [-1.325, 5.026, 9.789], [-1.205, 7.599, 9.81], [2.61, 3.241, 11.449], [-0.187, 4.46, 11.472], [-1.307, 1.31, 11.53], [-3.237, 5.357, 11.598], [0.594, 7.38, 11.591], [-2.32, 3.358, 12.49], [-0.306, 9.382, 12.504], [1.707, 5.376, 12.511], [0.704, 2.331, 12.514], [-1.31, 6.363, 12.522], [2.206, 6.887, 13.377], [0.207, 0.819, 13.393], [-0.851, 7.891, 13.423], [-1.783, 4.85, 13.418], [1.209, 3.854, 13.453], [-3.83, 3.852, 14.224], [-0.809, 2.844, 14.214], [3.22, 4.865, 14.222], [0.212, 5.869, 14.246], [-2.833, 6.876, 14.248], [-1.814, 4.861, 16.086], [-0.81, 7.881, 16.086], [1.205, 3.854, 16.09], [0.193, 0.833, 16.08], [2.217, 6.874, 16.079], [-2.826, 6.872, 16.85], [3.219, 4.86, 16.853], [0.202, 5.87, 16.851], [-0.81, 2.849, 16.85], [-3.828, 3.851, 16.845], [-3.328, 5.365, 17.865], [2.715, 3.349, 17.864], [-0.306, 4.358, 17.87], [-1.312, 1.335, 17.866], [0.705, 7.375, 17.863], [0.698, 2.344, 18.626], [1.712, 5.363, 18.628], [-1.313, 6.375, 18.628], [-2.319, 3.348, 18.627], [-0.303, 9.391, 18.62]]}}, {"contact_face": "(021)", "contact_strains_percent": [1.8, -6.7], "area_angstrom2": 50.7, "formula": "C144B30N16Nb36", "electron_barrier_eV": 3.6, "hole_barrier_eV": 1.69, "interface_energy_J_per_m2": 2.67, "rough_electron_barriers_at_the_semiconductors_upper_and_lower_faces_from_the_field_in_its_middle_eV": [3.78, 3.43], "k_mesh": [4, 4, 1], "largest_force_eV_per_angstrom": 0.295, "relaxation_settled": true, "thickest_mixed_layer_angstrom": 0.0, "contact_atoms": 66, "contact_atoms_over_3.6_angstrom_from_the_semiconductors": 53, "structure_from_the_learned_potential": {"lattice_angstrom": [[5.035, 5.035, 0.0], [-5.035, 5.035, 0.0], [-0.752, -2.435, 33.285]], "species": ["Nb", "Nb", "Nb", "Nb", "Nb", "Nb", "B", "B", "B", "B", "B", "B", "Nb", "Nb", "Nb", "Nb", "Nb", "Nb", "N", "N", "N", "N", "N", "N", "N", "N", "C", "C", "C", "C", "C", "C", "C", "C", "C", "C", "C", "C", "C", "C", "C", "C", "C", "C", "C", "C", "C", "C", "C", "C", "C", "C", "C", "C", "C", "C", "C", "C", "C", "C", "C", "C", "C", "C", "C", "C", "C", "C", "C", "C", "C", "C", "C", "C", "C", "C", "C", "C", "C", "C", "C", "C", "C", "C", "C", "C", "C", "C", "C", "C", "C", "C", "C", "C", "C", "C", "C", "C", "C", "C", "C", "C", "C", "C", "C", "C", "C", "C", "C", "C", "C", "C", "C", "C", "C", "C", "C", "C", "C", "C", "C", "C", "C", "C", "C", "C", "C", "C", "C", "C", "C", "C", "C", "C", "C", "C", "C", "C", "C", "C", "C", "C", "C", "C", "C", "C", "C", "C", "C", "C", "C", "C", "C", "C", "C", "C", "C", "C", "C", "C", "C", "C", "C", "C", "C", "C", "C", "C", "C", "C", "N", "N", "N", "N", "N", "N", "N", "N", "Nb", "Nb", "Nb", "Nb", "Nb", "Nb", "B", "B", "B", "B", "B", "B", "Nb", "Nb", "Nb", "Nb", "Nb", "Nb", "B", "B", "B", "B", "B", "B", "Nb", "Nb", "Nb", "Nb", "Nb", "Nb", "B", "B", "B", "B", "B", "B", "Nb", "Nb", "Nb", "Nb", "Nb", "Nb", "B", "B", "B", "B", "B", "B"], "cartesian_positions_angstrom": [[-4.178, 4.681, -12.428], [-0.838, 4.681, -12.428], [2.529, 4.682, -12.342], [-0.822, 1.882, -12.177], [0.844, 6.919, -12.173], [-2.507, 6.944, -12.156], [-2.506, 3.294, -11.304], [-0.813, 8.361, -11.26], [0.831, 3.33, -11.263], [0.787, 5.02, -10.759], [4.272, 5.01, -10.755], [-2.506, 4.992, -10.742], [0.931, 1.355, -9.749], [-0.928, 6.398, -9.745], [0.921, 8.703, -9.646], [-0.889, 3.68, -9.642], [2.597, 6.357, -9.554], [2.517, 3.738, -9.482], [-3.823, 5.038, -8.014], [-1.207, 5.036, -8.012], [1.278, 2.5, -7.97], [-1.278, 7.541, -7.969], [1.292, 7.537, -7.952], [1.369, 5.03, -7.949], [3.659, 5.034, -7.948], [-1.28, 2.495, -7.944], [-2.515, 5.023, -7.18], [5.004, 5.032, -7.158], [0.034, 5.043, -7.158], [0.005, 2.506, -7.125], [0.004, 7.548, -7.131], [-2.519, 7.536, -7.107], [-2.517, 2.515, -7.096], [2.513, 5.042, -7.042], [-0.009, 8.809, -6.228], [0.006, 3.778, -6.241], [-2.519, 6.273, -6.25], [-2.515, 3.775, -6.236], [0.007, 6.292, -6.23], [-0.005, 1.248, -6.229], [2.515, 3.765, -6.194], [2.517, 6.301, -6.173], [1.259, 8.823, -5.343], [-1.253, 3.782, -5.342], [-3.774, 6.283, -5.349], [-1.261, 6.284, -5.351], [1.252, 6.294, -5.321], [1.254, 3.764, -5.333], [-1.263, 8.8, -5.327], [-1.255, 1.262, -5.324], [-3.778, 5.035, -4.451], [-1.259, 5.037, -4.451], [1.254, 2.511, -4.45], [-1.254, 2.519, -4.448], [-1.258, 7.544, -4.448], [1.259, 7.555, -4.45], [1.254, 5.025, -4.441], [3.782, 5.03, -4.444], [0.0, 0.0, -3.561], [0.0, 2.518, -3.561], [-2.518, 2.518, -3.561], [-2.518, 5.036, -3.561], [2.518, 2.518, -3.561], [2.518, 5.036, -3.561], [0.0, 5.036, -3.561], [0.0, 7.553, -3.561], [0.0, 1.259, -2.67], [0.0, 3.777, -2.67], [-2.518, 3.777, -2.67], [-2.518, 6.294, -2.67], [2.518, 3.777, -2.67], [2.518, 6.294, -2.67], [0.0, 6.294, -2.67], [0.0, 8.812, -2.67], [-3.777, 3.777, -1.78], [1.259, 1.259, -1.78], [-1.259, 1.259, -1.78], [-1.259, 3.777, -1.78], [-1.259, 6.294, -1.78], [3.777, 3.777, -1.78], [1.259, 3.777, -1.78], [1.259, 6.294, -1.78], [-3.777, 5.036, -0.89], [1.259, 2.518, -0.89], [-1.259, 2.518, -0.89], [-1.259, 5.036, -0.89], [-1.259, 7.553, -0.89], [3.777, 5.036, -0.89], [1.259, 5.036, -0.89], [1.259, 7.553, -0.89], [-2.518, 2.518, 0.0], [-2.518, 5.036, 0.0], [0.0, 0.0, 0.0], [0.0, 2.518, 0.0], [0.0, 5.036, 0.0], [0.0, 7.553, 0.0], [2.518, 2.518, 0.0], [2.518, 5.036, 0.0], [-2.518, 3.777, 0.89], [-2.518, 6.294, 0.89], [0.0, 1.259, 0.89], [0.0, 3.777, 0.89], [0.0, 6.294, 0.89], [0.0, 8.812, 0.89], [2.518, 3.777, 0.89], [2.518, 6.294, 0.89], [-1.259, 1.259, 1.78], [-1.259, 3.777, 1.78], [-3.777, 3.777, 1.78], [1.259, 1.259, 1.78], [1.259, 3.777, 1.78], [1.259, 6.294, 1.78], [-1.259, 6.294, 1.78], [3.777, 3.777, 1.78], [-1.259, 2.518, 2.67], [-1.259, 5.036, 2.67], [-3.777, 5.036, 2.67], [1.259, 2.518, 2.67], [1.259, 5.036, 2.67], [1.259, 7.553, 2.67], [-1.259, 7.553, 2.67], [3.777, 5.036, 2.67], [0.0, 0.0, 3.561], [0.0, 2.518, 3.561], [-2.518, 2.518, 3.561], [-2.518, 5.036, 3.561], [2.518, 2.518, 3.561], [2.518, 5.036, 3.561], [0.0, 5.036, 3.561], [0.0, 7.553, 3.561], [2.521, 6.297, 4.442], [-0.0, 8.816, 4.445], [-0.006, 6.291, 4.451], [2.51, 3.768, 4.446], [-2.53, 6.296, 4.45], [0.002, 3.772, 4.458], [-2.512, 3.779, 4.451], [0.0, 1.262, 4.456], [3.766, 3.774, 5.319], [1.266, 6.298, 5.313], [-1.26, 1.266, 5.334], [-1.274, 6.291, 5.333], [-1.257, 3.772, 5.35], [-3.772, 3.792, 5.332], [1.261, 3.762, 5.35], [-3.778, 6.307, 5.362], [1.262, 7.564, 6.185], [3.753, 5.035, 6.194], [-1.259, 7.546, 6.211], [1.26, 5.02, 6.215], [-1.259, 5.028, 6.231], [-1.253, 2.524, 6.253], [-3.781, 5.069, 6.248], [1.265, 2.509, 6.291], [0.017, 7.547, 7.027], [4.981, 5.042, 7.078], [-2.534, 2.541, 7.098], [0.018, 5.013, 7.092], [2.51, 5.035, 7.1], [-2.504, 5.056, 7.152], [-2.49, 7.551, 7.171], [0.003, 2.502, 7.204], [-0.018, 8.799, 7.886], [0.089, 6.291, 7.923], [2.467, 6.318, 7.982], [-2.547, 3.799, 8.023], [2.547, 3.79, 8.041], [-0.196, 1.213, 8.046], [0.006, 3.783, 8.077], [-2.33, 6.307, 8.114], [1.254, 6.348, 8.766], [-1.004, 6.345, 8.774], [1.138, 8.862, 8.779], [-1.141, 8.834, 8.836], [3.632, 6.34, 8.832], [-1.31, 3.823, 8.897], [1.317, 3.762, 8.916], [-3.068, 6.195, 9.354], [0.171, 0.282, 10.068], [0.17, 7.648, 10.411], [1.687, 5.275, 10.511], [-1.539, 5.314, 10.528], [-1.544, 2.572, 10.647], [1.731, 2.608, 10.739], [-3.212, 3.958, 11.617], [3.4, 3.959, 11.649], [0.082, 3.966, 11.662], [3.444, 5.636, 12.118], [-3.246, 5.634, 12.196], [0.098, 5.668, 12.197], [0.089, 2.013, 13.032], [1.777, 7.082, 13.055], [-1.579, 7.086, 13.066], [0.092, 9.32, 13.221], [-1.575, 4.285, 13.306], [1.766, 4.29, 13.321], [0.095, 5.743, 14.159], [3.447, 5.727, 14.153], [-3.257, 5.725, 14.147], [0.098, 7.406, 14.811], [-1.581, 2.354, 14.808], [1.773, 2.352, 14.812], [0.096, 3.791, 15.693], [3.458, 3.795, 15.683], [-3.265, 3.796, 15.68], [0.097, 0.992, 15.869], [-1.582, 6.034, 15.88], [1.776, 6.034, 15.879], [0.096, 7.468, 16.749], [-1.582, 2.43, 16.751], [1.775, 2.427, 16.753], [0.097, 9.141, 17.416], [-1.582, 4.104, 17.418], [1.776, 4.1, 17.42], [0.097, 5.534, 18.29], [3.454, 5.533, 18.287], [-3.261, 5.541, 18.297], [0.099, 2.738, 18.485], [-1.582, 7.774, 18.483], [1.776, 7.776, 18.474], [0.098, 9.216, 19.355], [-1.583, 4.18, 19.357], [1.776, 4.166, 19.358], [0.094, 0.808, 20.018], [-1.577, 5.842, 20.019], [1.776, 5.826, 20.012]]}, "structure_relaxed_in_r2scan": {"lattice_angstrom": [[5.035, 5.035, 0.0], [-5.035, 5.035, 0.0], [-1.123, -2.503, 33.262]], "species": ["Nb", "Nb", "Nb", "Nb", "Nb", "Nb", "B", "B", "B", "B", "B", "B", "Nb", "Nb", "Nb", "Nb", "Nb", "Nb", "N", "N", "N", "N", "N", "N", "N", "N", "C", "C", "C", "C", "C", "C", "C", "C", "C", "C", "C", "C", "C", "C", "C", "C", "C", "C", "C", "C", "C", "C", "C", "C", "C", "C", "C", "C", "C", "C", "C", "C", "C", "C", "C", "C", "C", "C", "C", "C", "C", "C", "C", "C", "C", "C", "C", "C", "C", "C", "C", "C", "C", "C", "C", "C", "C", "C", "C", "C", "C", "C", "C", "C", "C", "C", "C", "C", "C", "C", "C", "C", "C", "C", "C", "C", "C", "C", "C", "C", "C", "C", "C", "C", "C", "C", "C", "C", "C", "C", "C", "C", "C", "C", "C", "C", "C", "C", "C", "C", "C", "C", "C", "C", "C", "C", "C", "C", "C", "C", "C", "C", "C", "C", "C", "C", "C", "C", "C", "C", "C", "C", "C", "C", "C", "C", "C", "C", "C", "C", "C", "C", "C", "C", "C", "C", "C", "C", "C", "C", "C", "C", "C", "C", "N", "N", "N", "N", "N", "N", "N", "N", "Nb", "Nb", "Nb", "Nb", "Nb", "Nb", "B", "B", "B", "B", "B", "B", "Nb", "Nb", "Nb", "Nb", "Nb", "Nb", "B", "B", "B", "B", "B", "B", "Nb", "Nb", "Nb", "Nb", "Nb", "Nb", "B", "B", "B", "B", "B", "B", "Nb", "Nb", "Nb", "Nb", "Nb", "Nb", "B", "B", "B", "B", "B", "B"], "cartesian_positions_angstrom": [[-3.784, 4.688, -12.459], [-0.433, 4.685, -12.394], [2.939, 4.685, -12.389], [-0.413, 1.897, -12.197], [1.254, 6.927, -12.188], [-2.114, 6.933, -12.195], [-2.105, 3.298, -11.317], [-0.424, 8.334, -11.307], [1.252, 3.343, -11.258], [1.247, 5.032, -10.787], [4.655, 4.98, -10.769], [-2.146, 4.982, -10.771], [1.256, 1.333, -9.794], [-0.611, 6.372, -9.691], [1.26, 8.658, -9.711], [-0.511, 3.674, -9.6], [3.13, 6.37, -9.685], [3.013, 3.678, -9.592], [-3.772, 5.034, -8.034], [-1.167, 5.032, -7.993], [1.265, 2.544, -7.996], [-1.247, 7.542, -7.95], [1.264, 7.517, -7.961], [1.269, 5.064, -7.918], [3.697, 5.029, -7.992], [-1.264, 2.506, -7.95], [-2.487, 5.032, -7.176], [5.016, 5.033, -7.174], [0.038, 5.037, -7.1], [0.002, 2.507, -7.124], [0.002, 7.551, -7.112], [-2.513, 7.539, -7.122], [-2.512, 2.516, -7.109], [2.496, 5.037, -7.094], [0.006, 8.818, -6.245], [0.005, 3.767, -6.221], [-2.514, 6.278, -6.248], [-2.508, 3.784, -6.246], [0.008, 6.295, -6.212], [0.008, 1.247, -6.248], [2.519, 3.765, -6.217], [2.522, 6.296, -6.208], [1.267, 8.827, -5.352], [-1.252, 3.775, -5.34], [-3.771, 6.277, -5.352], [-1.255, 6.29, -5.344], [1.263, 6.302, -5.328], [1.26, 3.763, -5.334], [-1.254, 8.811, -5.344], [-1.251, 1.258, -5.342], [-3.776, 5.034, -4.449], [-1.261, 5.034, -4.45], [1.259, 2.508, -4.451], [-1.258, 2.515, -4.448], [-1.259, 7.55, -4.452], [1.259, 7.56, -4.451], [1.26, 5.032, -4.447], [3.778, 5.035, -4.451], [0.0, 0.0, -3.561], [0.0, 2.518, -3.561], [-2.518, 2.518, -3.561], [-2.518, 5.036, -3.561], [2.518, 2.518, -3.561], [2.518, 5.036, -3.561], [0.0, 5.036, -3.561], [0.0, 7.553, -3.561], [0.0, 1.259, -2.67], [0.0, 3.777, -2.67], [-2.518, 3.777, -2.67], [-2.518, 6.294, -2.67], [2.518, 3.777, -2.67], [2.518, 6.294, -2.67], [0.0, 6.294, -2.67], [0.0, 8.812, -2.67], [-3.777, 3.777, -1.78], [1.259, 1.259, -1.78], [-1.259, 1.259, -1.78], [-1.259, 3.777, -1.78], [-1.259, 6.294, -1.78], [3.777, 3.777, -1.78], [1.259, 3.777, -1.78], [1.259, 6.294, -1.78], [-3.777, 5.036, -0.89], [1.259, 2.518, -0.89], [-1.259, 2.518, -0.89], [-1.259, 5.036, -0.89], [-1.259, 7.553, -0.89], [3.777, 5.036, -0.89], [1.259, 5.036, -0.89], [1.259, 7.553, -0.89], [-2.518, 2.518, 0.0], [-2.518, 5.036, 0.0], [0.0, 0.0, 0.0], [0.0, 2.518, 0.0], [0.0, 5.036, 0.0], [0.0, 7.553, 0.0], [2.518, 2.518, 0.0], [2.518, 5.036, 0.0], [-2.518, 3.777, 0.89], [-2.518, 6.294, 0.89], [0.0, 1.259, 0.89], [0.0, 3.777, 0.89], [0.0, 6.294, 0.89], [0.0, 8.812, 0.89], [2.518, 3.777, 0.89], [2.518, 6.294, 0.89], [-1.259, 1.259, 1.78], [-1.259, 3.777, 1.78], [-3.777, 3.777, 1.78], [1.259, 1.259, 1.78], [1.259, 3.777, 1.78], [1.259, 6.294, 1.78], [-1.259, 6.294, 1.78], [3.777, 3.777, 1.78], [-1.259, 2.518, 2.67], [-1.259, 5.036, 2.67], [-3.777, 5.036, 2.67], [1.259, 2.518, 2.67], [1.259, 5.036, 2.67], [1.259, 7.553, 2.67], [-1.259, 7.553, 2.67], [3.777, 5.036, 2.67], [0.0, 0.0, 3.561], [0.0, 2.518, 3.561], [-2.518, 2.518, 3.561], [-2.518, 5.036, 3.561], [2.518, 2.518, 3.561], [2.518, 5.036, 3.561], [0.0, 5.036, 3.561], [0.0, 7.553, 3.561], [2.522, 6.297, 4.445], [-0.004, 8.818, 4.446], [-0.002, 6.293, 4.447], [2.512, 3.766, 4.448], [-2.516, 6.294, 4.453], [0.008, 3.772, 4.459], [-2.514, 3.783, 4.451], [0.004, 1.264, 4.46], [3.764, 3.773, 5.325], [1.267, 6.291, 5.323], [-1.261, 1.267, 5.34], [-1.262, 6.284, 5.34], [-1.253, 3.776, 5.345], [-3.773, 3.794, 5.332], [1.264, 3.759, 5.358], [-3.769, 6.295, 5.36], [1.271, 7.567, 6.191], [3.755, 5.033, 6.2], [-1.258, 7.543, 6.214], [1.269, 5.017, 6.218], [-1.252, 5.025, 6.242], [-1.258, 2.53, 6.252], [-3.785, 5.064, 6.257], [1.263, 2.495, 6.288], [0.024, 7.548, 7.036], [4.977, 5.043, 7.09], [-2.529, 2.54, 7.113], [0.029, 5.009, 7.105], [2.513, 5.035, 7.111], [-2.504, 5.06, 7.162], [-2.492, 7.555, 7.168], [-0.004, 2.498, 7.209], [-0.016, 8.792, 7.907], [0.085, 6.291, 7.924], [2.455, 6.316, 7.996], [-2.553, 3.803, 8.028], [2.562, 3.786, 8.037], [-0.199, 1.202, 8.05], [0.016, 3.782, 8.071], [-2.33, 6.313, 8.117], [1.238, 6.347, 8.781], [-1.014, 6.343, 8.768], [1.152, 8.876, 8.798], [-1.161, 8.811, 8.83], [3.62, 6.313, 8.847], [-1.295, 3.824, 8.904], [1.326, 3.768, 8.912], [-3.047, 6.194, 9.363], [0.178, 0.304, 10.075], [0.237, 7.643, 10.466], [1.751, 5.263, 10.512], [-1.521, 5.334, 10.51], [-1.505, 2.606, 10.651], [1.742, 2.615, 10.735], [-3.196, 3.959, 11.608], [3.464, 3.96, 11.639], [0.119, 3.985, 11.663], [3.49, 5.626, 12.131], [-3.224, 5.625, 12.189], [0.132, 5.674, 12.175], [0.123, 2.008, 13.026], [1.816, 7.064, 13.038], [-1.549, 7.068, 13.048], [0.134, 9.3, 13.214], [-1.539, 4.275, 13.286], [1.806, 4.277, 13.296], [0.133, 5.736, 14.142], [3.493, 5.718, 14.142], [-3.224, 5.719, 14.138], [0.132, 7.384, 14.775], [-1.542, 2.329, 14.778], [1.804, 2.334, 14.775], [0.128, 3.76, 15.66], [3.488, 3.765, 15.649], [-3.226, 3.764, 15.651], [0.136, 0.961, 15.85], [-1.544, 6.004, 15.858], [1.813, 6.003, 15.854], [0.128, 7.437, 16.737], [-1.546, 2.402, 16.736], [1.814, 2.401, 16.732], [0.132, 9.091, 17.374], [-1.545, 4.053, 17.376], [1.808, 4.052, 17.374], [0.131, 5.484, 18.256], [3.484, 5.494, 18.255], [-3.223, 5.493, 18.255], [0.131, 2.688, 18.461], [-1.544, 7.728, 18.455], [1.811, 7.728, 18.454], [0.133, 9.171, 19.331], [-1.551, 4.112, 19.337], [1.815, 4.111, 19.337], [0.131, 0.748, 19.961], [-1.552, 5.765, 19.966], [1.814, 5.764, 19.967]]}}, {"contact_face": "(110)", "contact_strains_percent": [5.3, -5.1], "area_angstrom2": 44.4, "formula": "C140B24N14Nb30", "electron_barrier_eV": 3.68, "hole_barrier_eV": 1.62, "interface_energy_J_per_m2": 2.99, "k_mesh": [6, 4, 1], "largest_force_eV_per_angstrom": 0.166, "relaxation_settled": true, "thickest_mixed_layer_angstrom": 0.0, "contact_atoms": 54, "contact_atoms_over_3.6_angstrom_from_the_semiconductors": 42, "structure_from_the_learned_potential": {"lattice_angstrom": [[2.518, 5.035, 0.0], [-7.553, 2.518, 0.0], [2.061, 2.158, 34.464]], "species": ["Nb", "Nb", "Nb", "B", "B", "B", "B", "B", "B", "Nb", "Nb", "Nb", "Nb", "Nb", "Nb", "N", "N", "N", "N", "N", "N", "N", "C", "C", "C", "C", "C", "C", "C", "C", "C", "C", "C", "C", "C", "C", "C", "C", "C", "C", "C", "C", "C", "C", "C", "C", "C", "C", "C", "C", "C", "C", "C", "C", "C", "C", "C", "C", "C", "C", "C", "C", "C", "C", "C", "C", "C", "C", "C", "C", "C", "C", "C", "C", "C", "C", "C", "C", "C", "C", "C", "C", "C", "C", "C", "C", "C", "C", "C", "C", "C", "C", "C", "C", "C", "C", "C", "C", "C", "C", "C", "C", "C", "C", "C", "C", "C", "C", "C", "C", "C", "C", "C", "C", "C", "C", "C", "C", "C", "C", "C", "C", "C", "C", "C", "C", "C", "C", "C", "C", "C", "C", "C", "C", "C", "C", "C", "C", "C", "C", "C", "C", "C", "C", "C", "C", "C", "C", "C", "C", "C", "C", "C", "C", "C", "C", "C", "C", "C", "C", "C", "C", "N", "N", "N", "N", "N", "N", "N", "Nb", "Nb", "Nb", "Nb", "Nb", "Nb", "B", "B", "B", "B", "B", "B", "Nb", "Nb", "Nb", "Nb", "Nb", "Nb", "B", "B", "B", "B", "B", "B", "Nb", "Nb", "Nb", "Nb", "Nb", "Nb", "B", "B", "B", "B", "B", "B", "Nb", "Nb", "Nb"], "cartesian_positions_angstrom": [[-5.896, 4.575, -14.128], [-4.192, 2.0, -14.115], [-0.032, 4.582, -14.036], [-3.898, 5.739, -13.246], [-0.513, 0.788, -13.219], [-2.212, 3.269, -13.187], [-3.855, 3.998, -12.969], [-5.495, 6.605, -12.934], [-2.063, 1.557, -12.877], [-6.151, 2.629, -12.066], [-0.251, 2.769, -11.811], [-2.241, 5.05, -11.583], [-5.032, 5.07, -11.301], [-3.312, 2.537, -11.178], [1.255, 5.315, -10.922], [-6.778, 3.782, -10.468], [-2.537, 6.299, -9.766], [0.012, 3.739, -9.761], [-2.43, 3.814, -9.703], [-5.107, 6.377, -9.689], [-4.73, 3.799, -9.69], [-2.663, 1.272, -9.634], [-6.09, 3.765, -9.083], [-3.784, 6.339, -8.92], [-1.219, 3.777, -8.916], [-1.457, 1.224, -8.889], [1.229, 3.754, -8.861], [-1.338, 6.276, -8.851], [-3.646, 3.814, -8.825], [-6.276, 2.549, -8.067], [-6.278, 5.005, -8.058], [-1.255, 2.496, -8.037], [1.199, 5.026, -7.986], [-3.736, 5.063, -7.982], [-1.277, 5.027, -7.967], [-3.753, 2.524, -7.953], [-0.001, 2.486, -7.163], [-0.009, 0.021, -7.16], [-5.021, 5.033, -7.138], [-5.029, 2.542, -7.12], [-2.507, 2.51, -7.093], [-0.016, 5.024, -7.084], [-2.511, 5.045, -7.081], [-5.039, 6.304, -6.259], [0.008, 1.258, -6.252], [0.0, 3.756, -6.231], [-2.518, 6.309, -6.213], [-5.044, 3.782, -6.227], [-2.511, 1.254, -6.204], [-2.516, 3.773, -6.204], [1.262, 3.782, -5.347], [-6.297, 3.779, -5.338], [-3.788, 6.294, -5.343], [-1.248, 1.259, -5.339], [-3.776, 1.271, -5.326], [-3.781, 3.776, -5.335], [-1.252, 3.766, -5.335], [-6.298, 2.516, -4.453], [1.256, 2.522, -4.452], [1.262, 5.039, -4.447], [-3.781, 5.034, -4.449], [-1.259, 2.518, -4.442], [-1.255, 5.035, -4.449], [-3.775, 2.522, -4.443], [0.0, 0.0, -3.561], [0.0, 2.518, -3.561], [-5.036, 2.518, -3.561], [-5.036, 5.036, -3.561], [0.0, 5.036, -3.561], [-2.518, 2.518, -3.561], [-2.518, 5.036, -3.561], [0.0, 1.259, -2.67], [0.0, 3.777, -2.67], [-5.036, 3.777, -2.67], [-5.036, 6.294, -2.67], [-2.518, 1.259, -2.67], [-2.518, 3.777, -2.67], [-2.518, 6.294, -2.67], [-3.777, 6.294, -1.78], [-6.294, 3.777, -1.78], [-3.777, 1.259, -1.78], [-3.777, 3.777, -1.78], [1.259, 3.777, -1.78], [-1.259, 1.259, -1.78], [-1.259, 3.777, -1.78], [-6.294, 2.518, -0.89], [1.259, 2.518, -0.89], [-3.777, 2.518, -0.89], [-3.777, 5.036, -0.89], [1.259, 5.036, -0.89], [-1.259, 2.518, -0.89], [-1.259, 5.036, -0.89], [-2.518, 5.036, 0.0], [-5.036, 2.518, 0.0], [0.0, 5.036, 0.0], [-2.518, 2.518, 0.0], [-5.036, 5.036, 0.0], [0.0, 0.0, 0.0], [0.0, 2.518, 0.0], [-2.518, 6.294, 0.89], [-5.036, 3.777, 0.89], [-2.518, 1.259, 0.89], [-2.518, 3.777, 0.89], [-5.036, 6.294, 0.89], [0.0, 1.259, 0.89], [0.0, 3.777, 0.89], [-1.259, 3.777, 1.78], [-3.777, 1.259, 1.78], [1.259, 3.777, 1.78], [-1.259, 1.259, 1.78], [-3.777, 3.777, 1.78], [-3.777, 6.294, 1.78], [-6.294, 3.777, 1.78], [-1.259, 5.036, 2.67], [-3.777, 2.518, 2.67], [1.259, 5.036, 2.67], [-1.259, 2.518, 2.67], [-3.777, 5.036, 2.67], [-6.294, 2.518, 2.67], [1.259, 2.518, 2.67], [0.0, 2.518, 3.561], [0.0, 5.036, 3.561], [-5.036, 5.036, 3.561], [0.0, 0.0, 3.561], [-2.518, 2.518, 3.561], [-2.518, 5.036, 3.561], [-5.036, 2.518, 3.561], [-0.009, 1.253, 4.44], [-5.033, 6.294, 4.442], [-2.523, 1.264, 4.445], [0.0, 3.783, 4.446], [-2.518, 6.293, 4.454], [-5.034, 3.771, 4.456], [-2.522, 3.778, 4.459], [-1.268, 1.263, 5.322], [1.263, 3.772, 5.318], [-6.303, 3.763, 5.326], [-3.775, 6.288, 5.34], [-1.256, 3.797, 5.34], [-3.779, 1.261, 5.35], [-3.777, 3.77, 5.364], [-1.243, 2.53, 6.195], [-6.297, 5.021, 6.199], [1.236, 5.039, 6.202], [-3.782, 5.038, 6.241], [-6.304, 2.497, 6.23], [-1.272, 5.074, 6.267], [-3.772, 2.492, 6.262], [2.486, 5.025, 7.062], [0.016, 2.529, 7.077], [-5.064, 5.009, 7.085], [-2.464, 2.522, 7.096], [-0.016, 5.059, 7.147], [-2.536, 5.067, 7.171], [-5.055, 2.493, 7.18], [-5.169, 6.256, 7.933], [0.075, 1.274, 7.959], [-2.49, 3.798, 7.969], [-2.33, 1.293, 8.001], [-0.042, 3.778, 8.023], [-5.032, 3.737, 8.031], [-2.718, 6.309, 8.192], [-1.121, 1.244, 8.74], [-4.078, 6.275, 8.795], [-3.709, 3.698, 8.795], [1.165, 3.734, 8.814], [-1.274, 3.811, 8.871], [-6.277, 3.767, 8.88], [-2.031, 6.287, 9.572], [-2.512, 2.241, 10.034], [2.037, 5.014, 10.291], [-3.781, 5.004, 10.41], [0.972, 2.497, 10.698], [-1.013, 4.782, 10.918], [-5.198, 2.413, 11.179], [-1.723, 0.96, 11.991], [-3.321, 3.468, 12.046], [-4.968, 6.07, 12.08], [0.943, 4.283, 12.303], [-3.273, 1.733, 12.333], [-4.913, 4.336, 12.36], [-1.235, 2.976, 13.149], [-7.144, 3.038, 13.225], [-2.923, 5.501, 13.243], [-0.024, 5.446, 14.147], [-4.207, 2.945, 14.167], [-5.894, 5.483, 14.171], [-2.226, 4.148, 15.066], [-3.92, 6.685, 15.074], [-0.568, 1.647, 15.061], [-2.18, 2.409, 15.394], [-3.862, 4.932, 15.425], [2.013, 4.938, 15.41], [-1.902, 6.133, 16.336], [-6.101, 3.628, 16.335], [-0.223, 3.62, 16.342], [-1.499, 1.06, 17.236], [-3.173, 3.57, 17.244], [-4.856, 6.1, 17.242], [-1.218, 4.776, 18.167], [-5.412, 2.264, 18.153], [0.456, 2.268, 18.184], [-1.154, 3.03, 18.517], [-2.838, 5.546, 18.504], [-7.049, 3.048, 18.511], [-3.38, 1.714, 19.406], [-5.068, 4.252, 19.412], [0.82, 4.269, 19.43]]}, "structure_relaxed_in_r2scan": {"lattice_angstrom": [[2.518, 5.035, 0.0], [-7.553, 2.518, 0.0], [1.958, 2.147, 34.51]], "species": ["Nb", "Nb", "Nb", "B", "B", "B", "B", "B", "B", "Nb", "Nb", "Nb", "Nb", "Nb", "Nb", "N", "N", "N", "N", "N", "N", "N", "C", "C", "C", "C", "C", "C", "C", "C", "C", "C", "C", "C", "C", "C", "C", "C", "C", "C", "C", "C", "C", "C", "C", "C", "C", "C", "C", "C", "C", "C", "C", "C", "C", "C", "C", "C", "C", "C", "C", "C", "C", "C", "C", "C", "C", "C", "C", "C", "C", "C", "C", "C", "C", "C", "C", "C", "C", "C", "C", "C", "C", "C", "C", "C", "C", "C", "C", "C", "C", "C", "C", "C", "C", "C", "C", "C", "C", "C", "C", "C", "C", "C", "C", "C", "C", "C", "C", "C", "C", "C", "C", "C", "C", "C", "C", "C", "C", "C", "C", "C", "C", "C", "C", "C", "C", "C", "C", "C", "C", "C", "C", "C", "C", "C", "C", "C", "C", "C", "C", "C", "C", "C", "C", "C", "C", "C", "C", "C", "C", "C", "C", "C", "C", "C", "C", "C", "C", "C", "C", "C", "N", "N", "N", "N", "N", "N", "N", "Nb", "Nb", "Nb", "Nb", "Nb", "Nb", "B", "B", "B", "B", "B", "B", "Nb", "Nb", "Nb", "Nb", "Nb", "Nb", "B", "B", "B", "B", "B", "B", "Nb", "Nb", "Nb", "Nb", "Nb", "Nb", "B", "B", "B", "B", "B", "B", "Nb", "Nb", "Nb"], "cartesian_positions_angstrom": [[-5.84, 4.58, -14.152], [-4.121, 2.016, -14.148], [0.035, 4.611, -14.047], [-3.901, 5.718, -13.26], [-0.465, 0.78, -13.228], [-2.17, 3.278, -13.217], [-3.83, 3.994, -12.978], [-5.47, 6.61, -12.911], [-2.001, 1.574, -12.894], [-6.013, 2.615, -12.095], [-0.187, 2.774, -11.841], [-2.225, 5.041, -11.566], [-5.001, 5.074, -11.28], [-3.228, 2.567, -11.21], [1.37, 5.353, -10.89], [-6.787, 3.789, -10.451], [-2.564, 6.315, -9.776], [0.02, 3.766, -9.781], [-2.43, 3.813, -9.702], [-5.095, 6.397, -9.669], [-4.733, 3.787, -9.681], [-2.671, 1.279, -9.657], [-6.084, 3.765, -9.088], [-3.782, 6.326, -8.91], [-1.218, 3.777, -8.912], [-1.451, 1.222, -8.897], [1.23, 3.757, -8.856], [-1.346, 6.285, -8.866], [-3.641, 3.813, -8.819], [-6.28, 2.545, -8.075], [-6.277, 5.004, -8.068], [-1.244, 2.49, -8.048], [1.191, 5.033, -7.989], [-3.744, 5.063, -7.972], [-1.277, 5.027, -7.979], [-3.754, 2.526, -7.964], [0.009, 2.478, -7.16], [-0.011, 0.022, -7.161], [-5.03, 5.035, -7.134], [-5.033, 2.541, -7.125], [-2.502, 2.503, -7.103], [-0.022, 5.027, -7.087], [-2.511, 5.045, -7.086], [-5.034, 6.303, -6.254], [0.002, 1.252, -6.247], [-0.007, 3.757, -6.236], [-2.514, 6.308, -6.221], [-5.034, 3.784, -6.232], [-2.516, 1.254, -6.208], [-2.521, 3.77, -6.216], [1.259, 3.774, -5.354], [-6.294, 3.781, -5.349], [-3.778, 6.302, -5.344], [-1.254, 1.251, -5.339], [-3.778, 1.265, -5.327], [-3.779, 3.776, -5.333], [-1.261, 3.762, -5.338], [-6.296, 2.523, -4.454], [1.259, 2.519, -4.456], [1.26, 5.03, -4.453], [-3.778, 5.038, -4.451], [-1.258, 2.51, -4.448], [-1.257, 5.03, -4.449], [-3.777, 2.519, -4.444], [0.0, 0.0, -3.561], [0.0, 2.518, -3.561], [-5.036, 2.518, -3.561], [-5.036, 5.036, -3.561], [0.0, 5.036, -3.561], [-2.518, 2.518, -3.561], [-2.518, 5.036, -3.561], [0.0, 1.259, -2.67], [0.0, 3.777, -2.67], [-5.036, 3.777, -2.67], [-5.036, 6.294, -2.67], [-2.518, 1.259, -2.67], [-2.518, 3.777, -2.67], [-2.518, 6.294, -2.67], [-3.777, 6.294, -1.78], [-6.294, 3.777, -1.78], [-3.777, 1.259, -1.78], [-3.777, 3.777, -1.78], [1.259, 3.777, -1.78], [-1.259, 1.259, -1.78], [-1.259, 3.777, -1.78], [-6.294, 2.518, -0.89], [1.259, 2.518, -0.89], [-3.777, 2.518, -0.89], [-3.777, 5.036, -0.89], [1.259, 5.036, -0.89], [-1.259, 2.518, -0.89], [-1.259, 5.036, -0.89], [-2.518, 5.036, 0.0], [-5.036, 2.518, 0.0], [0.0, 5.036, 0.0], [-2.518, 2.518, 0.0], [-5.036, 5.036, 0.0], [0.0, 0.0, 0.0], [0.0, 2.518, 0.0], [-2.518, 6.294, 0.89], [-5.036, 3.777, 0.89], [-2.518, 1.259, 0.89], [-2.518, 3.777, 0.89], [-5.036, 6.294, 0.89], [0.0, 1.259, 0.89], [0.0, 3.777, 0.89], [-1.259, 3.777, 1.78], [-3.777, 1.259, 1.78], [1.259, 3.777, 1.78], [-1.259, 1.259, 1.78], [-3.777, 3.777, 1.78], [-3.777, 6.294, 1.78], [-6.294, 3.777, 1.78], [-1.259, 5.036, 2.67], [-3.777, 2.518, 2.67], [1.259, 5.036, 2.67], [-1.259, 2.518, 2.67], [-3.777, 5.036, 2.67], [-6.294, 2.518, 2.67], [1.259, 2.518, 2.67], [0.0, 2.518, 3.561], [0.0, 5.036, 3.561], [-5.036, 5.036, 3.561], [0.0, 0.0, 3.561], [-2.518, 2.518, 3.561], [-2.518, 5.036, 3.561], [-5.036, 2.518, 3.561], [-0.001, 1.251, 4.443], [-5.034, 6.295, 4.447], [-2.522, 1.262, 4.449], [-0.0, 3.786, 4.448], [-2.516, 6.294, 4.455], [-5.033, 3.772, 4.456], [-2.518, 3.778, 4.46], [-1.263, 1.264, 5.322], [1.259, 3.778, 5.326], [-6.298, 3.76, 5.332], [-3.774, 6.286, 5.34], [-1.254, 3.797, 5.346], [-3.778, 1.266, 5.355], [-3.775, 3.771, 5.365], [-1.237, 2.528, 6.197], [-6.3, 5.022, 6.198], [1.242, 5.046, 6.211], [-3.784, 5.039, 6.246], [-6.298, 2.492, 6.235], [-1.265, 5.076, 6.27], [-3.764, 2.497, 6.269], [2.492, 5.028, 7.074], [0.018, 2.526, 7.09], [-5.068, 5.006, 7.086], [-2.449, 2.522, 7.098], [-0.012, 5.064, 7.159], [-2.533, 5.068, 7.176], [-5.049, 2.486, 7.182], [-5.171, 6.258, 7.93], [0.088, 1.268, 7.976], [-2.488, 3.798, 7.966], [-2.326, 1.298, 8.007], [-0.041, 3.777, 8.022], [-5.03, 3.74, 8.02], [-2.728, 6.305, 8.198], [-1.105, 1.239, 8.766], [-4.079, 6.284, 8.791], [-3.717, 3.674, 8.779], [1.171, 3.741, 8.812], [-1.279, 3.788, 8.892], [-6.248, 3.756, 8.886], [-2.024, 6.283, 9.561], [-2.626, 2.201, 10.0], [1.973, 4.986, 10.318], [-3.808, 4.998, 10.39], [0.969, 2.513, 10.677], [-1.069, 4.78, 10.952], [-5.314, 2.421, 11.206], [-1.771, 0.945, 12.003], [-3.338, 3.462, 12.021], [-4.977, 6.078, 12.087], [0.916, 4.276, 12.327], [-3.307, 1.739, 12.338], [-4.907, 4.354, 12.371], [-1.289, 2.944, 13.157], [-7.203, 3.021, 13.257], [-2.967, 5.492, 13.262], [-0.056, 5.459, 14.169], [-4.227, 2.95, 14.195], [-5.92, 5.482, 14.204], [-2.279, 4.135, 15.068], [-3.975, 6.677, 15.077], [-0.627, 1.631, 15.08], [-2.209, 2.412, 15.414], [-3.89, 4.935, 15.439], [1.975, 4.932, 15.445], [-1.967, 6.12, 16.333], [-6.162, 3.61, 16.35], [-0.28, 3.601, 16.343], [-1.532, 1.066, 17.277], [-3.204, 3.574, 17.27], [-4.881, 6.1, 17.287], [-1.27, 4.771, 18.175], [-5.476, 2.249, 18.181], [0.397, 2.254, 18.206], [-1.185, 3.036, 18.54], [-2.873, 5.543, 18.543], [-7.087, 3.049, 18.552], [-3.446, 1.702, 19.417], [-5.14, 4.234, 19.426], [0.761, 4.243, 19.451]]}}], "notes_on_the_results": {"notes": ["the search could add or remove atoms at the chemical potentials given, as if from a reservoir, and the interface energy includes what that gained; had the two crystals been their only source, with pure elements left over, the same cells would give 3.62 J/m², or less if those elements reacted in turn"]}, "run_times": ["structure search with the learned potential PET-MAD, 3 runs (208 to 228 atoms): 1,416 to 2,583 s each on 16 vCPUs (AMD EPYC).", "r²SCAN relaxation in our DFT code, 3 runs (208 to 228 atoms): 306 to 472 s each on 16 vCPUs (AMD EPYC, Intel Xeon).", "r²SCAN single point in our DFT code, 3 runs (208 to 228 atoms): 444 to 1,039 s each on 16 vCPUs (AMD EPYC, Intel Xeon)."]}